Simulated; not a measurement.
{"formula": "CsPbBr3", "space_group": "Pnma", "property": "Seebeck coefficient against doping and temperature", "of": {"carriers": "electrons"}, "method": {"name": "Boltzmann equation at a constant relaxation time, on HSE06's bands with spin–orbit coupling, as our own script fitted them to its levels and r²SCAN's", "program": "The DFT code and BoltzTraP2 26.3.1", "known_error": "In our only tests with gaps over 1 eV in r²SCAN, on three oxides and TiCoSb, whose gaps reach 2.2 eV, it fell short of all 14 measured coefficients, typically by a third. Our checks add no k-points between the lines that a note describes, so a value can occasionally be off by several times what they show, above all where many bands cross near an edge, as in a supercell."}, "notes": ["Each mass is that of one parabolic band with as many electrons and the same conductivity or Seebeck coefficient.", "While one sign of carrier conducts, the coefficient depends on how the relaxation time changes with energy, and not on its length. The second set of values has scattering in proportion to the density of states, which in doped crystals missed measurements by more, nearly always falling short, and sometimes had the wrong sign.", "The highest power factor is sought among the dopings of 10¹⁷ to 10²¹ per cm³ that give the coefficient the carriers' own sign, and leave the Fermi level within 0.5 eV of the gap.", "Doping only moves the Fermi level in the static crystal's bands, which is crude at 10²¹ per cm³. Phonon drag and polarons are left out, and whether the crystal can be so doped or so heated isn't calculated.", "The remaining notes are on the crystal's structure and ground state.", "Without spin–orbit coupling, the gap in r²SCAN+rVV10 of a halide of Tl or Pb is typically about 10% too narrow.", "With spin–orbit coupling a gap in r²SCAN+rVV10 is usually too narrow, so it needn't be nearer the real one than the gap without."], "caution": "Some of these results are doubtful; see the notes after them.", "structure": {"cell": {"a": 9.678, "b": 4.562, "c": 16.691}, "sites": [["Cs", "4c", 0.088, 0.25, 0.171], ["Pb", "4c", 0.3379, 0.25, 0.9375], ["Br", "4c", 0.1969, 0.25, 0.7873], ["Br", "4c", 0.3373, 0.25, 0.5011], ["Br", "4c", 0.4684, 0.25, 0.1151]], "relaxed_in": "r²SCAN+rVV10", "starting_structure": "a calculated one from the Materials Project"}, "values": {"net_doping_per_cm3": [1e+18, 1e+19, 1e+20, 1e+21], "seebeck_coefficient_microvolt_per_K": {"300 K": [-552, -355, -164, -29], "600 K": [-622, -424, -228, -62], "900 K": [-662, -464, -267, -88]}, "seebeck_coefficient_with_scattering_by_density_of_states_microvolt_per_K": {"300 K": [-516, -320, -138, -7], "600 K": [-594, -396, -202, -31], "900 K": [-634, -436, -240, -58]}, "seebeck_coefficient_by_axis_microvolt_per_K": {"a": {"300 K": [-534, -336, -142, 12], "600 K": [-581, -382, -182, 14], "900 K": [-607, -408, -208, -3]}, "b": {"300 K": [-559, -362, -170, -31], "600 K": [-631, -433, -237, -67], "900 K": [-672, -474, -276, -94]}, "c": {"300 K": [-527, -329, -137, -2], "600 K": [-579, -380, -181, -10], "900 K": [-610, -411, -212, -27]}}, "conductivity_over_relaxation_time_1e18_per_ohm_m_s": {"300 K": [0.033, 0.33, 3.2, 21], "600 K": [0.029, 0.29, 2.8, 20], "900 K": [0.025, 0.25, 2.4, 19]}, "conductivity_over_relaxation_time_by_axis_1e18_per_ohm_m_s": {"a": {"300 K": [0.015, 0.15, 1.3, 2.5], "600 K": [0.01, 0.1, 0.92, 2.7], "900 K": [0.0072, 0.071, 0.65, 2.5]}, "b": {"300 K": [0.076, 0.76, 7.5, 59], "600 K": [0.07, 0.7, 6.9, 56], "900 K": [0.064, 0.64, 6.3, 53]}, "c": {"300 K": [0.0087, 0.085, 0.74, 1.4], "600 K": [0.0057, 0.057, 0.51, 1.6], "900 K": [0.004, 0.039, 0.36, 1.5]}}, "fermi_level_above_the_conduction_band_bottom_eV": {"300 K": [-0.1, -0.04, 0.03, 0.23], "600 K": [-0.26, -0.14, -0.01, 0.21], "900 K": [-0.44, -0.26, -0.07, 0.2]}, "conductivity_mass_in_electron_masses": {"300 K": [0.84, 0.85, 0.88, 1.3], "600 K": [0.98, 0.98, 1.0, 1.4], "900 K": [1.1, 1.1, 1.2, 1.5]}, "seebeck_mass_in_electron_masses": {"300 K": [1.6, 1.6, 1.5, 0.95], "600 K": [1.4, 1.3, 1.3, 1.1], "900 K": [1.2, 1.2, 1.2, 1.0]}, "highest_power_factor_over_relaxation_time_1e10_W_per_m_K2_s": {"300 K": 8.5, "600 K": 16, "900 K": 21}, "doping_at_that_power_factor_per_cm3": {"300 K": 1e+20, "600 K": 2e+20, "900 K": 3e+20}, "seebeck_coefficient_at_that_power_factor_microvolt_per_K": {"300 K": -167, "600 K": -174, "900 K": -175}, "gap_of_these_bands_eV": 3.2}, "ground_state": {"method": "r²SCAN+rVV10", "program": "dft", "energy_above_hull_meV_per_atom": 0, "magnetic_order": "none"}, "notes_on_the_results": {"notes": ["The bands are r²SCAN's, corrected by a fit to HSE06's own levels at 34 k-points. Near the edges the fit misses a point that is left out of it by about 1 meV, on average.", "The bands have a gap of 3.20 eV.", "The sums count the calculated bands' states within 1.2 eV of the band edges, with BoltzTraP2's limit on the Fermi function's argument (fd._FD_XMAX) set to 60. For the second set, our script finds the mean squared velocity at each energy in bins of 0.005 meV, on up to eight randomly shifted k-meshes.", "BoltzTraP2 interpolated the bands from 648 k-points that symmetry leaves distinct, and misses further points near the edges by about 1 meV. The crystal's lattice planes lie up to 16.7 Å apart, so each k-point near a band edge was put on a line of 16 across the zone, at right angles to those planes. As a check, the sums were repeated with lines of half as many, and with a Fourier series that is smoother from one line to the next, each time with other random shifts. That changes the given tables of Seebeck coefficients and conductivities by 2% or less, with a coefficient's size taken as at least 86 μV/K and at most 500.", "The values without an axis are for grains of all orientations side by side. It can conduct under 5% as well along a and along c as it does at best, so the coefficient there is of little use.", "The remaining notes are on the crystal's structure and ground state.", "Another structure of this formula, a measured one (COD 4510745) in space group Pnma too but with its atoms arranged differently, lies 14 meV per atom above the crystal."]}, "run_times": {"this_property": ["r²SCAN single point (20 atoms, 16 k-points): 17 s on 4 vCPUs (AMD EPYC).", "r²SCAN single point (20 atoms, 60 k-points): 11 s on 16 vCPUs (AMD EPYC).", "r²SCAN single point with band energies, 4 runs (20 atoms, 16 k-points): from 10 s (bands at 16 k-points) to 13 s (bands at 32 k-points) on 16 vCPUs (AMD EPYC), summing to 48 s.", "r²SCAN+SOC single point with band energies, 6 runs (20 atoms, 16 k-points): from 31 s (bands at 4 k-points) to 1.9 min (bands at 49 k-points) on 16 vCPUs, summing to 6.9 min.", "Gaussian-process model of a hybrid's correction to the bands, 3 runs: 1 to 2 s each on 4 vCPUs (AMD EPYC), summing to 5 s.", "HSE06+SOC single point with band energies, 3 runs (20 atoms, 6 k-points, light settings): from 91 s to 3.9 min (both of those: bands at 9 k-points) on 32 vCPUs, summing to 7.9 min.", "r²SCAN+SOC single point with band energies, 6 runs (20 atoms, 16 k-points, bands at 78 k-points): 94 s to 7.5 min each on 16 vCPUs (Intel Xeon), summing to 26 min.", "BoltzTraP2, band interpolation and Boltzmann transport, 3 runs (20 atoms, 15 bands): from 14 s (343 irreducible k-points) to 27 s (648 irreducible k-points) on 4 vCPUs (AMD EPYC), summing to 66 s.", "Together these used 13 vCPU-hours."]}}